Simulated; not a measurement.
{"step": "CH3OH* → CH3O* + H*", "covered_by": "C6H6*, 2 in the cell, or 1.2 a nm²", "abbreviations": {"C6H6": "benzene, C6H6"}, "face": "Mo(321)", "about": "Part of a network of reactions for the thermal atomic layer deposition of Mo on itself. The slab was cut from the crystal at rev-vdW-DF2's lattice (a = 3.149 Å), and is 8.2 Å thick, with its lowest 45% of atoms held. It has narrow (110) terraces, between close-packed steps. In rev-vdW-DF2's tests of this slab with Cl, CO and an adatom, a finer k-mesh than the energies' moved an energy of adsorption by up to 0.02 eV (0.9%), a wider cell (where the site was the same) by 0.010 eV (0.5%), and more held layers by 0.007 eV (0.4%), where the percentages are of those energies' mean size.", "method": "Plane-wave PAW DFT in our DFT code. rev-vdW-DF2 made the structures and vibrations, from starts that learned potentials proposed, and r²SCAN+rVV10, optB88-vdW and RPBE are single points on those structures. optB88-vdW is close kin to rev-vdW-DF2, so their agreement shows little. RPBE has no dispersion, so it binds large fragments too weakly, to the slab and to each other. A star marks what is adsorbed. Energies are electronic, with no zero-point energy unless they say so. PET-MAD ran with D3 dispersion. The slab is Mo99, with its lowest 45 atoms held, in a cell of 1.67 nm² by 25 Å, with a dipole correction. Its k-mesh is 2×2 shifted for structures and 2×2 shifted for energies, which are extrapolated from a Gaussian smearing of 0.2 eV. Each energy had a search for lower electronic states. rev-vdW-DF2's also tested for a magnet, and the other methods have spin only where it found one. In a bond or a structure the slab's atoms are marked (s) and the layer's (l), and z is from the slab's highest atom under the layer alone. Atoms count as bonded within 1.22 times the sum of their covalent radii plus 0.1 Å, and hollows of different stacking aren't told apart. Wavenumbers are with the slab held still, so by the reduced mass the stretch of a bond to one of its atoms is too low, by up to about half where that atom is much the lighter. The layer is held still too, so the stretch of a heavy atom's bond to one of its light atoms can be several times too low. The layer's copies are spectators, and whatever the equation names is added to them. Every structure has that same count, which stay whole on the slab but are arranged anew, and its energy is taken against the layer alone, as its own search arranged it, which needn't be the lowest way. What is added can squeeze the spectators into the rest of a small cell, which can cost more than on a wide face at this coverage. Only a metal atom that is added, bare or in a complex, may bond to spectators, and not if one of its ligands is their like. Any other bond to one counts as another species, and so as another step. Whether such a layer would form, or last at a process's temperature, isn't tested here. Each reactant and product is at its lowest found, in a cell of its own with the whole layer.", "the_layer_alone_in_rev-vdW-DF2": {"copies_by_their_bonds": {"C to 1 Mo (×2); C to 2 Mo (×4)": 2}}, "search": "The learned potential PET-MAD began 18 scans and 40 guesses with the bonds half made, tried tops in 64 further arrangements of the spectators, and refined the lowest. DFT tried 3 of its lowest paths, and a lower one may exist. Moves between sites, of the spectators too, are taken to be faster than the step.", "known_errors": ["Against 15 barriers of small molecules on Ru, Rh, Ir and NiAl, derived from measurements (three are those of functionals that match molecular beams, one of them RPBE), the mean absolute error was 0.41 eV (46% of the mean size) in rev-vdW-DF2, 0.50 (55%) in r²SCAN+rVV10, 0.35 (39%) in optB88-vdW and 0.16 (18%) in RPBE. On average rev-vdW-DF2 put the 7 from the gas 0.56 eV (77%) too low, the 5 splittings on the surface 0.29 eV (31%) too low and the 3 recombinations 0.28 eV (22%) too high. In rev-vdW-DF2, 29 differences between them of over 0.2 eV (0.87 on average) were 58% off, and 86% had the right sign. So rev-vdW-DF2 missed our pass mark (0.2 eV and 25%, with differences under 50% off and 85% right in sign). RPBE met it. Trends between faces are barely tested. No measured case had a halogen, a precursor or a large ligand, or was on Mo or a silicide.", "That check is of clean faces. Among spectators only two values were checked, water's binding among O on Ru and CO's barrier to burning among O on Rh (with 0.44 of a layer, against the measured 0.5), and the mean absolute error was 0.18 eV (20% of the mean size) in rev-vdW-DF2, 0.33 (37%) in r²SCAN+rVV10, 0.18 (21%) in optB88-vdW and 0.27 (30%) in RPBE. These are too few for a pass.", "A lower arrangement may exist. A fragment that is no step's reactant has seldom had such a start.", "Of 161 random states and tops on covered faces, a search twice as long from another seed found one lower by over 0.1 eV for 29 (18%), by 1.12 eV at most, and only a higher one for 25. It found one for 1 of the 2 that had none.", "In 14 random cases with no spin in the narrower cells, VASP's r²SCAN+rVV10 gave the saddles' heights over their two ends within 0.008 eV of this program's on average (1.0% of their mean size), and 0.04 eV at worst."], "outcome": "The top is a saddle that was converged on DFT's forces, with a negative curvature along its mode. DFT relaxations from its two sides gave the structures before and after it. Those could stop at 0.05 eV/Å, so either may be a shelf and no true minimum.", "top_above_the_reactants_eV": {"covered": {"rev-vdW-DF2": 0.33, "r²SCAN+rVV10": 0.37, "optB88-vdW": 0.35, "RPBE": 0.49, "range": "0.16 eV, 42% of their mean size (0.04 eV without RPBE)"}, "clean": {"rev-vdW-DF2": 0.3, "r²SCAN+rVV10": 0.37, "optB88-vdW": 0.32, "RPBE": 0.43}}, "top_above_the_free_molecule_eV": {"covered": {"rev-vdW-DF2": -0.66, "r²SCAN+rVV10": -0.72, "optB88-vdW": -0.67, "RPBE": 0.11, "range": "0.83 eV, 154% of their mean size (0.06 eV without RPBE)", "signs": "differ, but only by RPBE's"}, "clean": {"rev-vdW-DF2": -0.74, "r²SCAN+rVV10": -0.83, "optB88-vdW": -0.73, "RPBE": -0.03}}, "top_above_the_products_eV": {"covered": {"rev-vdW-DF2": 2.13, "r²SCAN+rVV10": 2.37, "optB88-vdW": 2.2, "RPBE": 2.21, "range": "0.24 eV, 11% of their mean size (0.24 eV without RPBE)"}, "clean": {"rev-vdW-DF2": 2.03, "r²SCAN+rVV10": 2.23, "optB88-vdW": 2.09, "RPBE": 2.12}}, "reaction_energy_eV": {"covered": {"rev-vdW-DF2": -1.81, "r²SCAN+rVV10": -2.01, "optB88-vdW": -1.85, "RPBE": -1.72, "range": "0.29 eV, 16% of their mean size (0.20 eV without RPBE)", "signs": "agree"}, "clean": {"rev-vdW-DF2": -1.73, "r²SCAN+rVV10": -1.87, "optB88-vdW": -1.78, "RPBE": -1.7}}, "rise_of_the_top_from_the_clean_face_eV": {"rev-vdW-DF2": 0.08, "r²SCAN+rVV10": 0.11, "optB88-vdW": 0.06, "RPBE": 0.14, "range": "0.08 eV, of values near zero (0.05 eV without RPBE)", "signs": "agree"}, "rates": {"about": "By transition-state theory, at kT/h over the highest in free energy of the top and the two sides, with no tunnelling, diffusion or count of equivalent paths. Where two fragments meet, a constant is per site, and is to be multiplied by both coverages. The adsorbate's atoms vibrate harmonically on a rigid slab, with imaginary modes and those under 50 cm⁻¹ raised to that, which understates the entropy of what is loosely bound. They leave out the layer's own vibrations and the entropy of its arrangements.", "°C": [200, 300, 400], "forward": {"rev-vdW-DF2_zero_point_change_to_the_top_eV": -0.2, "rev-vdW-DF2_prefactor_over_the_top_at_300_°C_per_s": "5.2e+12", "log10_rate_constant_per_s": {"rev-vdW-DF2": [11.3, 11.6, 11.9], "r²SCAN+rVV10": [10.9, 11.3, 11.6], "optB88-vdW": [11.1, 11.4, 11.7], "RPBE": [9.6, 10.2, 10.6], "range": [1.7, 1.4, 1.3], "range_without_RPBE": [0.4, 0.3, 0.3]}}, "backward": {"rev-vdW-DF2_zero_point_change_to_the_top_eV": -0.09, "rev-vdW-DF2_prefactor_over_the_top_at_300_°C_per_s": "1.7e+13", "log10_rate_constant_per_s": {"rev-vdW-DF2": [-8.7, -4.8, -2.1], "r²SCAN+rVV10": [-11.2, -6.9, -3.9], "optB88-vdW": [-9.3, -5.3, -2.5], "RPBE": [-9.5, -5.4, -2.6], "range": [2.5, 2.1, 1.8], "range_without_RPBE": [2.5, 2.1, 1.8]}}, "from_the_gas": {"about": "Of an ideal gas that is trapped at every collision, and then either leaves or takes this step, on 15 sites a nm². It assumes a free way to where the path begins, which may be a ready hole in the layer, so the real chance may be orders of magnitude lower.", "collisions_per_site_and_s_at_10_Pa": [14000.0, 13000.0, 12000.0], "log10_chance_per_collision_if_the_way_in_is_free": {"rev-vdW-DF2": [0.0, 0.0, 0.0], "r²SCAN+rVV10": [0.0, 0.0, 0.0], "optB88-vdW": [0.0, 0.0, 0.0], "RPBE": [-3.1, -3.1, -3.0], "range": [3.1, 3.1, 3.0], "range_without_RPBE": [0.0, 0.0, 0.0]}}}, "in_rev-vdW-DF2": {"apart": {"CH3OH*": "O to 1 Mo", "CH3O*": "O to 2 Mo", "H*": "H to 2 Mo"}, "along_the_path": {"before": {"eV_against_the_top_on_the_structures_mesh": -0.32, "parting_O5–H6_Å": 1.0, "bonded": "O to 1 Mo"}, "top": {"eV_against_the_top_on_the_structures_mesh": 0.0, "parting_O5–H6_Å": 1.29, "bonded": "O to 2 Mo"}, "after": {"eV_against_the_top_on_the_structures_mesh": -1.96, "parting_O5–H6_Å": 3.27, "bonded": "O to 2 Mo; H to 3 Mo"}}, "at_the_top": {"bonds_to_the_slab_Å": {"O5–Mo(s)": [2.25, 2.31]}, "own_bonds_Å": {"C1–H2": 1.1, "C1–H3": 1.1, "C1–H4": 1.1, "C1–O5": 1.45}, "bader_charge_e": -0.44, "bader_charges_e": {"C1": 0.44, "H2": 0.03, "H3": 0.02, "H4": 0.02, "O5": -1.1, "H6": 0.16}, "work_function_eV": {"the_layer_alone": 3.82, "with_it": 3.6}, "wavenumbers_cm-1": "1375i 83 89 112 190 249 289 535 934 1020 1124 1147 1394 1429 1438 2925 3001 3013", "to_the_nearest_spectators_Å": ["H3–H(l) 2.63", "H4–H(l) 3.22"], "structure_Å": "C1 0.00 0.00 2.66; H2 0.45 0.97 2.90; H3 0.51 -0.80 3.21; H4 -1.07 0.01 2.91; O5 0.14 -0.24 1.24; H6 -0.47 0.62 0.50; Mo(s) -0.43 -2.09 -0.03; Mo(s) 1.95 -0.58 -0.05; H(l) -0.70 -2.95 2.29; H(l) -4.14 -0.01 1.93"}}, "notes": ["Some of the clean face's values are from a cell of another width."], "doubts": ["The barrier to getting through the layer from the gas has no estimate here, and may be what limits this step."], "run_times": ["a search for a fragment's layers with the learned potential PET-MAD (207 atoms): 6,317 s on 16 vCPUs (AMD EPYC).", "anneals by molecular dynamics, and relaxations with a learned potential, and not DFT (123 atoms): 147 s on one shared H100.", "relaxations with a learned potential, and not DFT (123 atoms): 2 s on one shared H100.", "rev-vdW-DF2 relaxation of a slab in our DFT code, 4 runs (123 atoms): 201 to 451 s each on 16 vCPUs (AMD EPYC).", "rev-vdW-DF2 single point on a slab in our DFT code, with a search for lower electronic states, 4 runs (123 to 129 atoms): 87 to 1,463 s each on 16 vCPUs (AMD EPYC, Intel Xeon).", "a search for a fragment's poses with the learned potential PET-MAD (105 atoms): 168 s on 16 vCPUs (Intel Xeon).", "a search for a step's saddles with the learned potential PET-MAD, 2 runs (105 to 129 atoms): 859 to 1,343 s each on 16 vCPUs (AMD EPYC).", "a search for a fragment's poses among spectators with the learned potential PET-MAD (129 atoms): 468 s on 16 vCPUs (AMD EPYC).", "rev-vdW-DF2 search for a saddle and its ends in our DFT code, with the learned potential PET-MAD choosing the steps (129 atoms): 1,823 s on 16 vCPUs (AMD EPYC).", "r²SCAN+rVV10 single point on a slab in our DFT code, with a search for lower electronic states, 2 runs (123 to 129 atoms): 324 to 414 s each on 16 vCPUs (AMD EPYC, Intel Xeon).", "optB88-vdW single point on a slab in our DFT code, with a search for lower electronic states, 2 runs (123 to 129 atoms): 102 to 144 s each on 16 vCPUs (Intel Xeon).", "RPBE single point on a slab in our DFT code, with a search for lower electronic states, 2 runs (123 to 129 atoms): 43 to 76 s each on 16 vCPUs (AMD EPYC, Intel Xeon).", "rev-vdW-DF2 force constants of an adsorbate by finite differences in our DFT code (129 atoms): 5,322 s on 16 vCPUs (Intel Xeon)."]}